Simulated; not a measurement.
{"formula": "Pb5Ge3O11", "space_group": "P3", "property": "relaxed structure and ground state", "method": {"name": "AM05", "program": "VASP 6.6.1", "in_general": "The crystal is relaxed with density functional theory in VASP, a plane-wave PAW code, using AM05, a GGA functional, with spin. DFT starts from a learned potential's guess (PET-MAD or PET-OMat) where that lies near the starting structure, and from the starting structure too where the guess goes far. A few collinear magnetic orders are tried wherever a moment survives, and the relaxation keeps the starting symmetry unless such an order lowers it. All this is at 0 K, for perfectly ordered crystals, without zero-point energy, spin–orbit coupling, a Hubbard U or long-range dispersion forces. VASP gives the energies, forces and stresses, and our own optimiser moves the atoms and the cell, with the stress corrected for the finite cutoff.", "caveats": ["Spin–orbit coupling, which is left out, may narrow this gap. In our tests on 186 insulators with lead, pooled over methods from PBE and r²SCAN to hybrids and G₀W₀, it took 0.3 eV off the gap in the median, and up to 1.4."]}, "values": {"volume_Å3_per_atom": 17.54, "density_g_per_cm3": 7.12, "band_gap_eV": 2.61, "least_direct_gap_eV": 2.64, "magnetic_order": "none"}, "structure": {"cell": {"a": 10.341, "c": 10.798}, "sites": [["Pb", "1a", 0, 0, 0], ["Pb", "1a", 0, 0, 0.3253], ["Pb", "1a", 0, 0, 0.6448], ["Pb", "1b", "1/3", "2/3", 0.3268], ["Pb", "1b", "1/3", "2/3", 0.667], ["Pb", "1b", "1/3", "2/3", 0.9896], ["Pb", "3d", 0.3906, 0.0545, 0.5101], ["Pb", "3d", 0.4038, 0.0751, 0.1415], ["Pb", "3d", 0.4062, 0.3376, 0.8511], ["Ge", "3d", 0.0548, 0.7147, 0.1693], ["Ge", "3d", 0.0506, 0.3257, 0.8318], ["Ge", "3d", 0.0619, 0.7057, 0.4713], ["O", "3d", 0.0237, 0.6213, 0.318], ["O", "3d", 0.0852, 0.8385, 0.8717], ["O", "3d", 0.1526, 0.5229, 0.8302], ["O", "3d", 0.1739, 0.4236, 0.1542], ["O", "3d", 0.1686, 0.1665, 0.4861], ["O", "3d", 0.1919, 0.1455, 0.1617], ["O", "3d", 0.2009, 0.4619, 0.4777], ["O", "3d", 0.2844, 0.0381, 0.691], ["O", "3d", 0.3616, 0.0976, 0.9403], ["O", "3d", 0.432, 0.418, 0.061], ["O", "3d", 0.4387, 0.4256, 0.5795]], "relaxed_in": "AM05", "starting_structure": "a measured one from the Crystallography Open Database", "before_relaxation": {"space_group": "P3", "cell": {"a": 10.229, "c": 10.663}, "sites": [["Pb", "1a", 0, 0, 0], ["Pb", "1a", 0, 0, 0.3237], ["Pb", "1a", 0, 0, 0.6526], ["Pb", "1b", "1/3", "2/3", 0.3255], ["Pb", "1b", "1/3", "2/3", 0.6631], ["Pb", "1b", "1/3", "2/3", 0.9866], ["Pb", "3d", 0.3967, 0.0619, 0.5056], ["Pb", "3d", 0.4098, 0.0801, 0.1395], ["Pb", "3d", 0.4155, 0.3394, 0.8396], ["Ge", "3d", 0.0526, 0.715, 0.1665], ["Ge", "3d", 0.0536, 0.3258, 0.8255], ["Ge", "3d", 0.0627, 0.7098, 0.4707], ["O", "3d", 0.0218, 0.6218, 0.3171], ["O", "3d", 0.0808, 0.8297, 0.8602], ["O", "3d", 0.1507, 0.5223, 0.8276], ["O", "3d", 0.1659, 0.4175, 0.1643], ["O", "3d", 0.1685, 0.1623, 0.491], ["O", "3d", 0.1873, 0.1429, 0.1617], ["O", "3d", 0.1933, 0.4562, 0.4816], ["O", "3d", 0.2938, 0.0454, 0.6898], ["O", "3d", 0.3482, 0.0913, 0.9431], ["O", "3d", 0.425, 0.4213, 0.0585], ["O", "3d", 0.4408, 0.4292, 0.5841]]}}, "measured": ["Measured at 298 K: a = 10.229 Å and c = 10.663 Å (Baikie et al., Acta Crystallographica B, 2010; COD 2104666). The relaxed volume is 3.5% larger. In the measured cell, the relaxed fractional coordinates put every atom within 0.15 Å of its measured place."], "notes_on_the_results": {"notes": ["Relaxed Pb₅Ge₃O₁₁: space group P3, 57 atoms in the primitive cell, 17.54 Å³ per atom, 7.12 g/cm³", "Neighbours: Pb1 has 6 O (3 at 2.50 and 3 at 2.64 Å). Pb2 has 6 O (3 at 2.45 and 3 at 2.52 Å) [distorted PbO₆ trigonal prism]. Pb3, Pb5 and Pb6 have 6 O (3 at 2.43 to 2.46 and 3 at 2.76 to 2.84 Å) [more O from 3.30 Å]. Pb4 has 9 O (3 at 2.47, 3 at 2.89 and 3 at 3.00 Å). Pb7 has 3 O (1 at 2.21, 1 at 2.27 and 1 at 2.31 Å) [PbO₃ trigonal pyramid]. Pb8 has 4 O (2 at 2.25, 1 at 2.39 and 1 at 2.64 Å) [PbO₄, all to one side, with angles of 80 to 163°]. Pb9 has 4 O at 2.23 to 2.74 Å [PbO₄, all to one side, with angles of 77 to 162°; 1 more O at 3.04 Å]. Ge1, Ge2 and Ge3 have 4 O at 1.74 to 1.82 Å [GeO₄ tetrahedron, angles 102 to 116°]. O1 has 2 Ge at 1.82 Å (128° apart) and 1 Pb at 3.00 Å. O2 and O8 have 1 Ge at 1.75 to 1.76 Å and 2 Pb (1 at 2.21 to 2.23 and 1 at 2.64 to 2.81 Å). O3, O6 and O7 have 1 Ge at 1.75 to 1.79 Å and 3 Pb at 2.31 to 2.76 Å. O4 has 1 Ge at 1.76 Å and 3 Pb (1 at 2.25, 1 at 2.84 and 1 at 2.89 Å). O5, O9 and O10 have 1 Ge at 1.74 to 1.78 Å and 2 Pb at 2.25 to 2.48 Å. O11 has 1 Ge at 1.74 Å and 1 Pb at 2.27 Å (Ge–O–Pb 116°). The shortest Ge–Ge distance is 3.26 Å, Pb–Ge 3.41 Å and Pb–Pb 3.45 Å.", "Elemental O couldn't be calculated in AM05, so there is no formation energy.", "Magnetism: no moments survive from a start with parallel spins.", "Band gap (AM05): 2.61 eV, indirect, from A to a point near k = (0.25, 0, 0). The least direct gap is 2.64 eV, at Γ. Spin–orbit coupling, which is left out, may narrow this gap. In our tests on 186 insulators with lead, pooled over methods from PBE and r²SCAN to hybrids and G₀W₀, it took 0.3 eV off the gap in the median, and up to 1.4. Here k is in the reciprocal axes of the conventional cell."]}, "run_times": {"this_calculation": ["The learned potential PET-MAD, first guess at the structure, which DFT may not use (57 atoms): 19 s on 4 vCPUs (Intel Xeon).", "VASP, AM05 single point, 2 runs (57 atoms): 7.5 min (9 k-points, spin-polarised, light settings) and 16 min (3×3×3 k-mesh) on 32 vCPUs (AMD EPYC).", "The learned potential PET-OMat, finite-difference Hessian to precondition DFT's relaxation (57 atoms): 27 s on 4 vCPUs (Intel Xeon).", "VASP, AM05 relaxation (57 atoms, 9 k-points, 5 steps): 60 min on 32 vCPUs (AMD EPYC).", "VASP, AM05 single point with band energies (57 atoms, 12 k-points, bands at 55 k-points): 53 min on 32 vCPUs (AMD EPYC).", "Together these used 73 vCPU-hours."]}}